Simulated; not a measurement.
{"formula": "Zr5Sn3Si", "space_group": "P6_3/mcm", "property": "Mössbauer parameters", "of": {"nucleus": "119Sn"}, "method": {"name": "r²SCAN", "program": "dft", "known_error": "In our tests its isomer shifts missed 27 measured ones by 0.12 mm/s on average, and its splittings were typically a quarter off, and too large for tin(II)."}, "notes": ["The parameters are for atoms at rest. Velocities are for the γ ray of 23.87 keV. The splitting has the sign of eQVzz, for the excited level's tabulated quadrupole moment Q of −132 mb (Stone, IAEA, INDC(NDS)-0833, 2021).", "The isomer shift is against CaSnO₃ or SnO₂, from the density at the nucleus by a straight line that is fitted to the measured shifts of 27 sites. How well it ranks similar crystals hasn't been tested.", "Spin–orbit coupling is left out, which can move the gradients at and beside Sn. In our tests it moved some heavy elements' by next to nothing, and Bi's in Bi₂Se₃ by over half."], "structure": {"cell": {"a": 8.677, "c": 5.875}, "sites": [["Zr", "4d", "1/3", "2/3", 0], ["Zr", "6g", 0.2575, 0, 0.25], ["Sn", "6g", 0.6051, 0, 0.25], ["Si", "2b", 0, 0, 0]], "relaxed_in": "r²SCAN", "starting_structure": "a calculated one from the Materials Project"}, "values": {"sites": {"Sn": {"isomer_shift_mm_per_s": 1.71, "quadrupole_splitting_mm_per_s": 1.02, "Vzz_1e21_V_per_m2": -11.6, "asymmetry": 0.65, "Vzz_axis": "at right angles to c"}}}, "ground_state": {"method": "r²SCAN", "program": "dft", "energy_above_hull_meV_per_atom": 0, "magnetic_order": "none"}, "notes_on_the_results": {"notes": ["By Löwdin's projections, Sn's valence shell holds 1.33 s and 3.09 p electrons, of which the p orbital along the axis of Vzz holds 1.12 electrons, and the two across it 0.99 each on average. These counts move charge from anions to cations, so they compare only between sites with like neighbours, and to about 0.03 electron. In our tests an imbalance of under 0.2 electron followed the gradient poorly. In a few test crystals an s electron was worth about +3.6 mm/s of shift, and a p electron −0.4."]}, "run_times": {"this_property": ["r²SCAN single point with electric field gradients, 2 runs (18 atoms): 9 s (704 k-points) and 9 s (324 k-points) on 16 vCPUs (AMD EPYC).", "r²SCAN single point (18 atoms, 324 k-points): 16 s on 16 vCPUs (AMD EPYC).", "Together these used 9.1 vCPU-minutes."]}}